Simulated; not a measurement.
{"formula": "C15H10N4", "space_group": "P-1", "property": "orbital make-up of the electronic states", "method": {"name": "r²SCAN+rVV10, with Löwdin's projections of the states", "program": "our DFT code", "known_error": "In our tests on 61 crystals, our DFT code and VASP agreed within 0.05 eV on a centre and 1 point on a share nine times in ten, but another choice of orbitals often changes a share by 10 to 60% of itself, and typically moves a centre by 0.1 eV, or by 0.3 for an early metal's d and 0.7 for a metal's p."}, "notes": ["Our DFT code projects the states on free atoms' orbitals, made orthogonal by Löwdin's method, and our own script averages over energy, so counts and shares are approximate.", "A shell's centre is the mean energy of the middle 80% of its filled states, over all its element's atoms, and its marks are the means around their 10% and 90% points. Its count includes its share of the bonds, so a formally empty shell has one too.", "What a shell has below the lowest energy that is counted, as in the 2s bands of N, O and F, is left out, so its count can be short.", "Energies are from the valence-band top, and states are counted down to −12 eV. A shell may have gaps between its marks, so its centre is a mean and needn't be a level. Weight in a distant band can pull a mark far out, and the centre too.", "The shares of the highest filled and the lowest empty state are means over any states that are degenerate with them. Those within 0.3 eV can differ, since a flatter band nearby can outweigh that state.", "The rest of the states lies in shells that aren't named, such as most elements' outer s, or in no orbital, as between the atoms."], "caution": "The crystal's structure or ground state is in some doubt; see the notes after the results.", "values": {"filled_shells": {"C 2p": {"electrons_per_atom": 2.7, "centre_eV": -5.48, "lower_mark_eV": -9.9, "upper_mark_eV": -2.0}, "H 1s": {"electrons_per_atom": 0.7, "centre_eV": -5.91, "lower_mark_eV": -9.8, "upper_mark_eV": -3.5}, "N 2p": {"electrons_per_atom": 3.3, "centre_eV": -4.25, "lower_mark_eV": -6.7, "upper_mark_eV": -1.9}}, "shares_within_0.3_eV_of_the_valence_band_top_percent": {"C 2p": 57, "N 2p": 35, "H 1s": 6, "the rest": 1}, "shares_within_0.3_eV_of_the_conduction_band_bottom_percent": {"C 2p": 66, "N 2p": 31, "H 1s": 1, "the rest": 2}, "shares_of_the_highest_filled_state_percent": {"C 2p": 58, "N 2p": 34, "H 1s": 6, "the rest": 1}, "shares_of_the_lowest_empty_state_percent": {"C 2p": 65, "N 2p": 32, "H 1s": 1, "the rest": 2}}, "structure": {"cell": {"a": 6.847, "b": 6.924, "c": 13.984, "alpha": 81.61, "beta": 90.38, "gamma": 71.29}, "sites": [["C", "2i", -0.0217, 0.2743, 0.0976], ["C", "2i", 0.0562, 0.1993, 0.7611], ["C", "2i", 0.0568, 0.7366, 0.9871], ["C", "2i", 0.0284, 0.2814, 0.1917], ["C", "2i", 0.0821, 0.2118, 0.8568], ["C", "2i", 0.0872, 0.7523, 0.0828], ["C", "2i", 0.0013, 0.7853, 0.4391], ["C", "2i", 0.1292, 0.6914, 0.7405], ["C", "2i", 0.142, 0.7773, 0.2805], ["C", "2i", 0.2284, 0.2619, 0.2261], ["C", "2i", 0.269, 0.2758, 0.3231], ["C", "2i", 0.284, 0.7342, 0.1232], ["C", "2i", 0.3107, 0.7462, 0.2189], ["C", "2i", 0.3882, 0.2279, 0.1614], ["C", "2i", 0.3736, 0.7477, 0.4188], ["H", "2i", 0.129, 0.0715, 0.578], ["H", "2i", -0.0539, 0.6554, 0.4336], ["H", "2i", 0.1888, 0.1693, 0.7171], ["H", "2i", 0.058, 0.7712, 0.5133], ["H", "2i", 0.2339, 0.1911, 0.8881], ["H", "2i", 0.4128, 0.7089, 0.0767], ["H", "2i", 0.3615, 0.7603, 0.4951], ["H", "2i", 0.4633, 0.7267, 0.2485], ["H", "2i", 0.5231, 0.4061, 0.5885], ["H", "2i", 0.4403, 0.863, 0.3854], ["N", "2i", 0.1687, 0.7837, 0.3753], ["N", "2i", 0.2534, 0.6718, 0.6837], ["N", "2i", 0.297, 0.2867, 0.4038], ["N", "2i", 0.4876, 0.8019, 0.8956]], "relaxed_in": "r²SCAN+rVV10", "starting_structure": "a measured one from the Crystallography Open Database"}, "ground_state": {"method": "r²SCAN+rVV10", "program": "our DFT code", "energy_above_hull_meV_per_atom": 367, "magnetic_order": "none"}, "notes_on_the_results": {"notes": ["The remaining notes are on the crystal's structure and ground state.", "The crystal's relaxation moved far from the starting structure.", "Its volume ends 7% smaller than in the measured structure from which it began. The calculation leaves out thermal and zero-point expansion.", "In our tests on crystals of molecules, so narrow a gap in r²SCAN+rVV10 was typically 25 to 40% narrower than HSE06's, which may itself be too narrow."]}, "run_times": {"this_property": ["Our DFT code, r²SCAN+rVV10 single point with density of states (58 atoms, 75 k-points, 324-point k-mesh for the density of states): 3.8 min on 16 vCPUs (Intel Xeon)."]}}